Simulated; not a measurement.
{"formula": "Cs5NbO4F2", "space_group": "Amm2", "property": "spin–orbit splittings at the band edges", "method": {"name": "r²SCAN with spin–orbit coupling", "program": "dft", "known_error": "In our tests on 11 semiconductors with no atom heavier than tellurium, r²SCAN's split-off energies were typically 5% under the measured ones (in Carrier and Wei, arXiv:cond-mat/0403409), while its gaps are usually too narrow, and its spin splittings have had only one test against measurement (Sakano et al., arXiv:1205.3005)."}, "notes": ["The bands, and so the gap, were made self-consistent with spin–orbit coupling, with no atom moved.", "The remaining notes are on the crystal's structure and ground state.", "In a wide-gap oxide of Ti, V, Nb, Ta, Mo or W, the gap in r²SCAN+rVV10 is typically 0 to 15% below the measured edge of absorption, by our tests."], "values": {"r²SCAN_gap_without_the_coupling_eV": 4.31, "r²SCAN_gap_with_the_coupling_eV": 4.31, "valence_top_at": "Γ", "conduction_bottom_at": "Γ", "valence_split_off_energy_eV": 0.053, "valence_spin_splitting_meV": 1, "valence_spin_splitting_coefficient_α_eV_Å": "under 0.05", "conduction_spin_splitting_meV": 0, "conduction_spin_splitting_coefficient_α_eV_Å": "under 0.05"}, "structure": {"cell": {"a": 8.409, "b": 10.619, "c": 6.891}, "sites": [["Cs", "2a", 0, 0, 0], ["Cs", "8f", 0.2634, 0.1797, 0.4923], ["Nb", "2b", 0.5, 0, -0.0041], ["O", "4c", 0.3202, 0, 0.1522], ["O", "4e", 0.5, 0.1419, 0.8379], ["F", "4d", 0, 0.2266, 0.7517]], "relaxed_in": "r²SCAN+rVV10", "starting_structure": "a calculated one from the Alexandria database"}, "ground_state": {"method": "r²SCAN+rVV10", "program": "dft", "energy_above_hull_meV_per_atom": 28, "magnetic_order": "none"}, "notes_on_the_results": {"notes": ["Without the coupling, the valence edge at Γ has three levels within 94 meV. With it, the second pair of levels there lies 53 meV lower than the first, and the third 108 meV lower. That fits one threefold level which the crystal field has split, with a split-off energy of 53 meV, though the levels' orbitals weren't examined.", "Without the coupling, the conduction edge isn't a threefold level that lies clear of the other bands, so it gets no split-off energy.", "Spins at the valence edge: the band's two branches lie within 1 meV of each other. Near Γ they have no splitting that is linear in k, or one with a coefficient under 0.05 eV Å. The fit gives about 0.016, which is too small to be resolved here.", "Spins at the conduction edge: the band's two branches lie within 1 meV of each other. Near Γ they have no splitting that is linear in k, or one with a coefficient under 0.05 eV Å. The fit gives about 0.024, which is too small to be resolved here."]}, "run_times": {"this_property": ["r²SCAN single point, 2 runs (12 atoms): 14 s (45 k-points) and 31 s (144 k-points) on 4 vCPUs (Intel Xeon).", "r²SCAN single point with band energies (12 atoms, 45 k-points, bands at 56 k-points): 6 s on 16 vCPUs (AMD EPYC).", "r²SCAN single point with band energies (12 atoms, 45 k-points, bands at 9 k-points): 9 s on 4 vCPUs (AMD EPYC).", "r²SCAN+SOC single point with band energies (12 atoms, 45 k-points, with a search for the band edges over many further k-points): 63 s on 16 vCPUs (Intel Xeon).", "Together these used 22 vCPU-minutes."]}}